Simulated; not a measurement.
{"formula": "Ag3Te", "space_group": "Pm-3m", "property": "orbital make-up of the electronic states", "method": {"name": "r²SCAN, with Löwdin's projections of the states", "program": "our DFT code", "known_error": "In our tests on 61 crystals, our DFT code and VASP agreed within 0.05 eV on a centre and 1 point on a share nine times in ten, but another choice of orbitals often changes a share by 10 to 60% of itself, and typically moves a centre by 0.1 eV, or by 0.3 for an early metal's d and 0.7 for a metal's p."}, "notes": ["Our DFT code projects the states on free atoms' orbitals, made orthogonal by Löwdin's method, and our own script averages over energy, so counts and shares are approximate.", "A shell's centre is the mean energy of the middle 80% of its filled states, over all its element's atoms, and its marks are the means around their 10% and 90% points. Its count includes its share of the bonds, so a formally empty shell has one too.", "Energies are from the Fermi level, and states are counted down to −12 eV, or −17 for Te 5s and Te 5p. A shell may have gaps between its marks, so its centre is a mean and needn't be a level. Weight in a distant band can pull a mark far out, and the centre too.", "Densities of states are of both spins, and are converged to about 5%, except beside narrow peaks and in dips. Those at the Fermi level are averaged over about 0.1 eV, so beside a steep edge they take in its tail.", "These states are calculated without spin–orbit coupling, which would split Te 5p."], "caution": "Some of these results are doubtful; see the notes after them.", "structure": {"cell": {"a": 4.317}, "sites": [["Ag", "3c", 0, 0.5, 0.5], ["Te", "1a", 0, 0, 0]], "relaxed_in": "r²SCAN", "starting_structure": "a calculated one from the Alexandria database"}, "values": {"filled_shells": {"Ag 4d": {"electrons_per_atom": 9.9, "centre_eV": -4.87, "lower_mark_eV": -6.0, "upper_mark_eV": -3.7}, "Te 5s": {"electrons_per_atom": 1.9, "centre_eV": -12.02, "lower_mark_eV": -12.7, "upper_mark_eV": -5.7}, "Te 5p": {"electrons_per_atom": 4.7, "centre_eV": -3.91, "lower_mark_eV": -6.6, "upper_mark_eV": -1.0}}, "states_at_the_fermi_level_per_eV_per_atom": 0.2, "mean_states_per_eV_per_atom_in_ranges_from_the_fermi_level": {"−1.5 to 0 eV": 0.29, "−0.3 to 0 eV": 0.22, "0 to 0.3 eV": 0.19, "0 to 1.5 eV": 0.21}, "shares_at_the_fermi_level_percent": {"Te 5p": 36, "Ag 4d": 11, "Te 5s": 5, "the rest": 48}, "states_at_the_fermi_level_per_eV_per_atom_of_its_element": {"Ag 4d": 0.029, "Te 5s": 0.04, "Te 5p": 0.3}}, "ground_state": {"method": "r²SCAN", "program": "our DFT code", "energy_above_hull_meV_per_atom": 102, "magnetic_order": "none"}, "notes_on_the_results": {"notes": ["Within 1.5 eV of the Fermi level the density of states, per eV and atom and averaged over about 0.1 eV, is highest (0.40) at −1.20 eV. Within 1.5 eV of the Fermi level it is lowest (0.17) at +1.10 eV.", "The rest of the states lies in shells that aren't named, such as most elements' outer s, or in no orbital, as between the atoms. At the Fermi level it is so large that the named shells are a poor description. Most metals' empty p shells aren't projected on, so their neighbours' counts and shares take in part of that weight."]}, "run_times": {"this_property": ["Our DFT code, r²SCAN single point with density of states (4 atoms, 8×8×8 k-mesh, 15×15×15 k-mesh for the density of states): 8 s on 4 vCPUs (AMD EPYC)."]}}